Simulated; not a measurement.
{"formula": "YNi11Si", "space_group": "C2/m", "property": "plasma frequency and Fermi velocity", "method": {"name": "r²SCAN", "program": "The DFT code and BoltzTraP2 26.3.1", "known_error": "In our tests on 28 metals, its plasma frequencies missed the measured ones by 13% in the median and were mostly too high, most of all in the magnets Fe and FeSn, at 1.7 and 2.6 times the measured."}, "notes": ["BoltzTraP2 interpolated the bands from 8668 irreducible k-points. The sums over the Fermi surface are at 300 K, without spin–orbit coupling. The plasma frequency is Drude's, unscreened. All electrons are taken to have one mean free path λ, which isn't calculated. Correlations that make electrons heavier are left out.", "These are the figures of the magnetic order that is given, and can change much with that order.", "The remaining notes are on the crystal's structure and ground state.", "r²SCAN can give a metal moments that are too large, or that the real one lacks, and can choose the wrong order."], "values": {"plasma_frequency_eV": 3.31, "rms_fermi_velocity_1e5_m_per_s": 2.21, "resistivity_times_mean_free_path_1e-16_ohm_m2": 13.4, "lowest_plasma_frequency_eV": 2.96, "highest_plasma_frequency_eV": 3.49, "resistivity_times_mean_free_path_along_best_axis_1e-16_ohm_m2": 11.4, "resistivity_times_mean_free_path_along_worst_axis_1e-16_ohm_m2": 17.6, "spin_polarisation_of_current_percent": 51}, "structure": {"cell": {"a": 4.619, "b": 11.499, "c": 6.156, "beta": 110.16}, "sites": [["Y", "2a", 0, 0, 0], ["Ni", "2c", 0, 0, 0.5], ["Ni", "4e", 0.25, 0.25, 0], ["Ni", "8j", 0.1029, 0.3877, 0.2289], ["Ni", "8j", 0.1661, 0.178, 0.3536], ["Si", "2d", 0, 0.5, 0.5]], "relaxed_in": "r²SCAN", "starting_structure": "a calculated one from the Alexandria database"}, "ground_state": {"method": "r²SCAN", "program": "dft", "energy_above_hull_meV_per_atom": 42, "magnetic_order": "ferromagnetic"}, "notes_on_the_results": {"notes": ["The plasma frequency is 3.49 eV at 4° from [101], 3.45 at 13° from [10−1] and 2.96 along b, with a root mean square of 3.31.", "The resistivity times λ is 11.4 × 10⁻¹⁶ Ω m² at 22° from the normal to the bc plane, 12.5 at 7° from [10−1] and 17.6 along b, with a harmonic mean of 13.4.", "The mean plasma frequency is 2.88 eV for the majority spin and 1.64 eV for the minority spin, which add in squares. In these sums the two spins have 0.19 and 0.81 states per eV and atom, with root-mean-square velocities of 4.38 and 1.22 × 10⁵ m/s. With one relaxation time, the current's spin polarisation is 51%, in favour of the majority spin."]}, "run_times": {"this_property": ["r²SCAN single point with band energies, 44 runs (13 atoms, 640 k-points, spin-polarised): from 42 s (bands at 340 k-points) to 87 s (bands at 320 k-points) on 16 vCPUs (AMD EPYC), summing to 48 min.", "BoltzTraP2, band interpolation and Boltzmann transport, 4 runs (13 atoms): from 10 s (21 bands, 138 irreducible k-points) to 80 s (21 bands, 3,064 irreducible k-points) on 4 vCPUs (AMD EPYC), summing to 1.9 min.", "BoltzTraP2, band interpolation and Boltzmann transport (13 atoms, 21 bands, 8,668 irreducible k-points): 5.0 min on 32 vCPUs (AMD EPYC).", "Together these used 16 vCPU-hours."]}}